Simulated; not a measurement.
{"formula": "InP", "space_group": "F-43m", "property": "point defect", "of": {"defect": "interstitial P"}, "method": {"name": "HSE06 supercell at one k-point, with the atoms relaxed from where r²SCAN+rVV10 left them after a search in PBEsol, and corrected for its size, with r²SCAN+rVV10's changes of energy in a larger supercell of 128 atoms", "program": "VASP 6.6.1, with our DFT code for the band gap and the permittivities, our DFT code for the step to the valence-band top, and pydefect 0.10.1 for the correction", "known_error": "This sort of defect wasn't checked systematically, but donors' levels deeper than 0.1 eV were 0.3 eV from measured ones on average, and anion vacancies' 0.5 eV; those tests had no larger supercell and no relaxation in the hybrid. Any check of this hybrid's levels against measurement, here or in the notes, used r²SCAN's step from the supercell's highest filled level to the valence-band top. None was repeated with the hybrid's own step, which is used here. That step is calculated in our DFT code, and is taken to be the same in VASP."}, "notes": ["Charges from +3 to −3 were calculated, in a supercell of 54 atoms whose images lie 12.5 Å apart. There, at one mean-value k-point, away from Γ, VASP relaxed 27 defect structures with PBEsol, and then, with r²SCAN+rVV10, the best at each charge that the defect held. A relaxation stops, often at its first step in the second functional, once it is predicted to gain under 4 meV more in the first or 8 meV in the second, and that gain is counted. One that runs out of steps may have up to 50 meV left. The size correction (after Kumagai and Oba) uses a static permittivity of 12.5.", "Each charge's spin was chosen in PBEsol, at a k-point that splits degenerate levels, so a higher one may be the true one. Only the nearest neighbours are listed, so longer bonds may be left out."], "caution": "Some of these results are doubtful; see the notes after them.", "values": {"host_band_gap_eV": 1.42, "stable_charges": [3, 2, 1, 0, -1], "transition_levels": [{"charges": "+3/+2", "above_valence_band_eV": 0.18, "below_conduction_band_eV": 1.24}, {"charges": "+2/+1", "above_valence_band_eV": 0.22, "below_conduction_band_eV": 1.19}, {"charges": "+1/0", "above_valence_band_eV": 0.73, "below_conduction_band_eV": 0.69}, {"charges": "0/-1", "above_valence_band_eV": 1.34, "below_conduction_band_eV": 0.07}], "capture_of_a_carrier": {"charge_before": 0, "captures": "hole", "zero_phonon_line_eV": 0.73, "relaxation_energy_eV": 0.6, "mean_phonon_energy_meV": 22, "huang_rhys_factor": null, "classical_barrier_to_nonradiative_capture_eV": 0.01, "emission_peak_if_radiative_eV": null, "emission_width_at_300_K_eV": null}}, "structure": {"cell": {"a": 5.886}, "sites": [["In", "4a", 0, 0, 0], ["P", "4c", 0.25, 0.25, 0.25]], "relaxed_in": "r²SCAN+rVV10", "starting_structure": "a measured one from the Crystallography Open Database"}, "ground_state": {"method": "r²SCAN+rVV10", "program": "our DFT code", "energy_above_hull_meV_per_atom": 0, "magnetic_order": "none"}, "notes_on_the_results": {"notes": ["VASP then relaxed the perfect cell and seven of the defect's structures in HSE06, on the same lattice but without dispersion forces. The perfect cell's atoms hardly moved. The valence-band top is the perfect cell's highest level, moved by HSE06's own step from its k-point to the true top, and the gap of 1.4 eV is HSE06's by our DFT code. The step from the perfect cell's highest filled level to the valence-band top is 0.14 eV, by two HSE06 runs in our DFT code on r²SCAN+rVV10's structures: the perfect supercell at its one k-point, and the crystal's own cell on a k-mesh. Having only one k-point shifts that level, usually downwards through the exact exchange, and counting the step from it cancels that error.", "With r²SCAN+rVV10, VASP also relaxed the states that are stable or nearly so in a larger supercell, of 128 atoms whose images lie 16.6 Å apart, and corrected them likewise. That changed their energies by +0.08 eV at +3, +0.17 eV at +2, +0.17 eV at +1, +0.05 eV at 0 and +0.02 eV at −1. HSE06 wasn't run in that cell, and its energies at those charges are given the same changes. A still larger cell might move a level by up to as much again, either way.", "As the Fermi level rises through the gap, the defect's charge goes from +3 to +2, then +1, then 0, then −1. (+3/+2) lies 0.18 eV above the valence-band top and 1.24 eV below the conduction-band bottom. (+2/+1) lies 0.22 eV above the valence-band top and 1.19 eV below the conduction-band bottom. (+1/0) lies 0.73 eV above the valence-band top and 0.69 eV below the conduction-band bottom. (0/−1) lies 1.34 eV above the valence-band top and 0.07 eV below the conduction-band bottom.", "Counting from the valence-band top, the study from r²SCAN+rVV10's energies, in the same gap, has (+3/+2) at 0.06 eV; (+2/+1) at 0.23 eV; (+1/0) at 0.71 eV; (0/−1) at 1.32 eV.", "At a charge of −1, it has 1 P at 2.31 Å and 3 In at 2.41 to 2.63 Å, and one P atom has moved 1.2 Å away from it. At a charge of 0, with one unpaired electron and 72% of the atoms' spin on two P, it has 1 P at 2.18 Å and 1 In at 2.45 Å, and one P atom has moved 1.2 Å away from it. At a charge of +1, it has 3 P at 2.29 to 2.33 Å and 3 In at 2.75 Å. At a charge of +2, with one unpaired electron and 57% of the atoms' spin on one P, it has 3 P at 2.31 Å. At a charge of +3, it has 4 P at 2.27 to 2.37 Å.", "The defect's own relaxation in HSE06 gained 0.02 eV at +3, 0.00 eV at +2, 0.03 eV at +1, 0.02 eV at 0, 0.04 eV at −1, 0.01 eV at −2 and 0.01 eV at −3.", "At a charge of 0 the defect can capture a hole from the valence-band top, which frees 0.73 eV. The atoms then move, by 12.9 amu^½ Å in mass-weighted distance, and give 0.60 eV to phonons, so the emission peaks at 0.13 eV. Of that relaxation, 0.09 eV is the correction for the cell's size, mostly for the ions' polarisation beyond it. The motion and its forces are only those within the cell. By the forces that set off that motion, the phonons' mean energy is 22 meV, and so the Huang–Rhys factor is 27. That makes the band 0.27 eV wide at half its height in the cold, and 0.43 eV at 300 K. The two states' parabolas cross 0.01 eV up, which is the classical barrier to capture without light. Any error in HSE06's gap passes into these energies. Stiff modes rule the phonons' mean energy, and far softer ones the atoms' motion, so that Huang–Rhys factor can't be trusted. By these energies so much of what the capture frees goes to phonons that it would hardly give light, so its peak and width are only for information. In our one test, HSE06 put the emission of C in GaN 0.6 eV too low.", "That near the valence-band top, and at so high a charge, (+3/+2) and (+2/+1) may not lie in the gap at all, given the error of the correction for the cell's size. Not every starting structure settled in the search for a distortion that traps an electron at a charge of +1, so a lower state at a charge of 0 may have been missed.", "The charge +2 is stable by only 0.02 eV, which is within this method's error, so it may not be stable at all. The level (0/−1) lies so near the conduction-band bottom that the charge −1 may not be stable.", "The remaining notes are on the crystal's structure and ground state.", "At its size, the gap in r²SCAN+rVV10 is typically 20 to 40% too narrow, by our tests, and can be under half the real one."]}, "run_times": {"this_property": ["Our DFT code, r²SCAN single point, 2 runs (2 atoms): 2 s (6×6×6 k-mesh) and 3 s (9×9×9 k-mesh) on 4 vCPUs (Intel Xeon).", "Our DFT code, r²SCAN single point with band energies, 3 runs (2 atoms): from 4 s (7×7×7 k-mesh, bands at 4 k-points) to 7 s (6×6×6 k-mesh, bands at 45 k-points) on 4 vCPUs, summing to 17 s.", "Our DFT code, HSE06 single point with band energies (2 atoms, 7×7×7 k-mesh, bands at 2 k-points): 11 s on 16 vCPUs (AMD EPYC).", "Our DFT code, r²SCAN DFPT Γ-point phonons, permittivity and Born charges with their ground state (2 atoms, 432 k-points, 2,000-point k-mesh for the density and further k-points of its own for the field's response): 14 s on 4 vCPUs (AMD EPYC).", "pydefect, finite-size charge corrections, 47 runs: 2 to 4 s each on 4 vCPUs, summing to 1.7 min.", "Our DFT code, HSE06 single point of the perfect supercell for the step to the valence-band top (54 atoms, 1 k-point): 25 s on 16 vCPUs (Intel Xeon).", "Our DFT code, HSE06 single point with band edges for the step to the valence-band top (2 atoms, 576 k-points): 11 s on 16 vCPUs (Intel Xeon).", "Its runs, timed or not, include those on the perfect crystal, and the semilocal search for the defect's structures."]}}